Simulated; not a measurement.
{"formula": "La3Sc5O12", "space_group": "Ia-3d", "property": "effective masses", "method": {"name": "r²SCAN without spin–orbit coupling or phonons, as the bare bands' conductivity masses, averaged over each edge's carriers at 300 K", "program": "The DFT code and BoltzTraP2 26.3.1", "known_error": "In our tests against HSE06 with spin–orbit coupling, r²SCAN's mean masses were 8% off for the electrons of 12 semiconductors and 13% off for the holes of nine, which were mostly too light."}, "notes": ["The distance to the next band is the least at one k-point, among the states within 0.1 eV of the edge.", "The remaining notes are on the crystal's structure and ground state.", "The gap in r²SCAN is typically 20 to 30% too narrow, by our tests."], "structure": {"cell": {"a": 13.16}, "sites": [["La", "24c", 0.125, 0, 0.25], ["Sc", "16a", 0, 0, 0], ["Sc", "24d", 0.375, 0, 0.25], ["O", "96h", 0.0269, 0.0541, 0.6503]], "relaxed_in": "r²SCAN", "starting_structure": "a calculated one from the Alexandria database"}, "values": {"electron_mass_mₑ": 0.96, "electron_density_of_states_mass_mₑ": 0.95, "effective_density_of_conduction_states_at_300_K_per_cm3": 2.3e+19, "conduction_bottom_at": "Γ", "distance_to_the_next_conduction_band_eV": 0.68, "hole_mass_mₑ": 2.3, "hole_density_of_states_mass_mₑ": 2.2, "effective_density_of_valence_states_at_300_K_per_cm3": 8e+19, "valence_top_at": "Γ", "distance_to_the_next_valence_band_eV": 0.08}, "ground_state": {"method": "r²SCAN", "program": "dft", "energy_above_hull_meV_per_atom": 81, "magnetic_order": "none"}, "run_times": {"this_property": ["r²SCAN single point with band energies, 8 runs (80 atoms, 2×2×2 k-mesh): from 20 s (bands at 8 k-points) to 4.2 min (bands at 160 k-points) on 16 vCPUs (AMD EPYC), summing to 19 min.", "BoltzTraP2, band interpolation and Boltzmann transport (80 atoms, 23 bands, 83 irreducible k-points): 5 s on 4 vCPUs (AMD EPYC).", "Together these used 5.0 vCPU-hours."]}}